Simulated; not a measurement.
{"material": "amorphous C₉₄Si₆ at 2.103 g/cm³", "family": "covalent amorphous films", "design": {"base": "C", "second": "Si", "second_percent": 6, "third": null, "third_percent": 0, "fourth": null, "fourth_percent": 0, "packing": 64}, "nominal_atomic_percent": {"C": 94.0, "Si": 6.0}, "method": "One cell of this glass, which learned potentials quenched from the melt and DFT then relaxed. One cell's values scatter about the glass's. Springs hindered gas molecules from forming while it was hot, and where there is Si they also hinder any O from bonding to C or H. The density is an input. So fast a quench leaves far more dangling bonds than a real film has, and the composition may really crystallise or unmix. VASP then calculated the cells in r²SCAN+rVV10 at one k-point, without spin. A cell counts as relaxed if no force is over 0.15 eV/Å. A learned potential proposes how the ions follow a strain or a field, and directions in which it slides are pinned. That can leave one cell's modulus a fifth too high. The moduli are Voigt's averages, an upper bound. Neighbours are counted within 0.4 Å of the sum of their covalent radii but not across four-membered rings, and their means are over the atoms other than hydrogen. The mean bond length averages each kind of bond's median, and leaves out bonds to hydrogen. The formation energy is from the elements' crystals and molecules, whose runs had their own cutoff and k-meshes, with no correction. The electrons' responses are plain r²SCAN's. The spectrum is of independent electrons on a finer mesh, with the empty bands raised by HSE06's shift. The index is at 633 nm, from ε∞ in a finite field, with that spectrum's dispersion. A defect's absorption can pull a cell's index below √ε∞.", "check_against_measurements": {"summary": "Against measurements on deposited films, at their measured densities, this method's mean error, and its root-mean-square error in a change, were: Young's modulus 15% high and 31% (9 cases, and 4 with no value); index 31% high and 76% (10 cases, and 7 with no value); dielectric constant κ 4% low and 23% (13 cases, and 1 with no value). Over amorphous materials of all sorts, they were 1% high and 2% for 50 bond lengths, and 1% high and 13% for 53 coordination numbers. The index did no better than predicting no change. No formation energy or thermal conductivity was compared.", "properties": {"Young's modulus": {"bar": "missed, with an error in a change of 31%, against a bar of 22% and 143% for predicting no change", "least_change_taken_as_resolved": "37%"}, "dielectric constant κ": {"bar": "missed, with an error in a change of 23%, against a bar of 15% and 40% for predicting no change", "least_change_taken_as_resolved": "27%"}, "mean bond length": {"bar": "missed, with an error in a change of 2.7% among films, against a bar of 2% and 22% for predicting no change", "least_change_taken_as_resolved": "4%"}, "mean coordination number": {"bar": "missed, with an error in a change of 13% (15% among films), against a bar of 10% and 69% for predicting no change", "least_change_taken_as_resolved": "17%"}}, "failed": {"refractive index": "an error in a change of 76%, against a bar of 3.5% and 18% for predicting no change"}}, "atoms_in_the_cell": {"C": 94, "Si": 6}, "density_g_per_cm3": 2.103, "youngs_modulus_gpa": 240.041, "mean_coordination": 3.16, "mean_bond_length_angstrom": 1.519, "formation_energy_ev_per_atom": 0.578, "pressure_gpa": -6.854, "bulk_modulus_gpa": 130.356, "shear_modulus_gpa": 100.596, "hse06_gap_between_levels_at_gamma_ev": 0.257, "failures": ["It gave no response to a field. Its gap in r²SCAN is under 0.25 eV, which is too narrow for a finite field."], "structure_from_the_learned_potential": {"cubic_cell_side_angstrom": 10.081, "positions_angstrom": {"C": [[2.263, 3.549, 3.471], [0.748, 3.258, 7.504], [0.268, 0.073, 9.967], [7.04, 9.493, 6.33], [7.808, 8.045, 4.535], [2.341, 6.028, 9.575], [2.618, 5.569, 4.616], [9.519, 6.404, 5.224], [7.157, 2.451, 6.473], [5.708, 4.303, 7.267], [8.007, 4.246, 3.275], [1.122, 0.893, 1.93], [7.262, 2.773, 5.046], [8.052, 1.398, 6.947], [6.663, 3.515, 2.953], [7.686, 8.681, 1.99], [0.225, 7.546, 5.841], [1.129, 6.92, 6.973], [8.323, 6.579, 4.55], [6.239, 1.527, 9.377], [3.248, 6.834, 5.193], [9.368, 8.556, 6.492], [8.468, 8.672, 3.234], [8.345, 7.792, 9.642], [2.751, 0.85, 4.712], [2.754, 7.042, 6.682], [3.897, 9.055, 1.921], [7.593, 3.681, 9.63], [6.847, 2.761, 8.892], [5.531, 4.517, 3.289], [5.676, 9.179, 8.778], [9.243, 5.524, 9.83], [9.428, 3.892, 5.582], [6.313, 2.528, 4.007], [7.721, 3.556, 0.966], [4.336, 1.982, 2.494], [8.515, 8.632, 0.757], [4.065, 8.84, 3.384], [1.543, 3.838, 0.034], [9.748, 9.391, 0.906], [1.204, 2.423, 9.816], [0.846, 2.22, 8.448], [9.39, 1.618, 6.848], [5.132, 9.482, 1.181], [5.94, 9.362, 5.491], [5.27, 6.845, 7.419], [1.777, 0.156, 5.136], [1.285, 4.512, 7.737], [8.343, 3.576, 4.637], [5.232, 1.709, 3.708], [2.28, 7.197, 1.614], [6.208, 8.739, 2.1], [1.891, 5.809, 3.452], [1.832, 4.752, 9.046], [0.849, 5.47, 6.815], [7.206, 5.866, 8.499], [9.893, 2.943, 6.493], [7.224, 0.325, 7.437], [4.861, 8.938, 9.871], [2.21, 7.073, 2.985], [6.075, 5.534, 4.062], [3.721, 3.781, 5.676], [7.513, 5.555, 3.961], [6.243, 8.216, 4.571], [9.57, 6.906, 9.254], [8.086, 4.98, 9.196], [3.708, 6.954, 7.653], [0.259, 7.471, 8.267], [10.076, 9.999, 8.582], [8.177, 8.754, 5.843], [9.817, 9.133, 3.302], [8.646, 4.296, 1.783], [5.567, 8.447, 3.291], [1.915, 6.108, 0.813], [1.179, 4.84, 1.271], [2.865, 7.911, 3.999], [1.671, 4.638, 2.697], [6.02, 5.559, 7.766], [2.838, 4.189, 4.68], [6.591, 3.141, 7.473], [3.761, 8.008, 9.928], [7.229, 7.276, 8.82], [9.815, 8.806, 7.86], [6.356, 0.353, 8.544], [6.72, 2.869, 1.64], [9.994, 5.186, 5.789], [0.222, 9.84, 2.153], [0.964, 1.218, 0.522], [3.264, 7.003, 9.055], [6.092, 7.88, 8.209], [4.585, 4.074, 6.498], [9.685, 4.96, 1.039], [0.131, 1.126, 7.913], [3.18, 8.174, 1.131]], "Si": [[5.609, 1.471, 1.077], [2.464, 1.739, 3.006], [1.037, 8.703, 4.589], [4.589, 0.246, 4.586], [4.041, 3.893, 2.374], [5.239, 6.734, 5.327]]}}, "structure_relaxed_by_dft": {"cubic_cell_side_angstrom": 10.081, "positions_angstrom": {"C": [[2.1, 3.544, 3.54], [0.769, 3.24, 7.499], [0.292, 0.089, 9.977], [7.012, 9.504, 6.305], [7.81, 8.04, 4.524], [2.36, 5.992, 9.583], [2.605, 5.572, 4.636], [9.537, 6.424, 5.251], [7.175, 2.476, 6.499], [5.672, 4.295, 7.276], [8.022, 4.239, 3.308], [1.142, 0.892, 1.927], [7.272, 2.779, 5.08], [8.068, 1.411, 6.934], [6.675, 3.519, 3.008], [7.718, 8.612, 1.942], [0.216, 7.594, 5.915], [1.158, 6.94, 7.004], [8.344, 6.591, 4.57], [6.296, 1.519, 9.429], [3.229, 6.841, 5.197], [9.251, 8.485, 6.605], [8.471, 8.647, 3.214], [8.499, 7.965, 9.323], [2.673, 0.862, 4.688], [2.761, 7.055, 6.686], [3.887, 9.065, 1.904], [7.505, 3.76, 9.659], [6.787, 2.789, 8.919], [5.56, 4.519, 3.308], [5.672, 9.19, 8.741], [9.195, 5.532, 9.878], [9.449, 3.897, 5.586], [6.31, 2.538, 4.068], [7.648, 3.624, 0.978], [4.317, 2.019, 2.517], [8.547, 8.669, 0.712], [4.056, 8.853, 3.372], [1.52, 3.821, 0.048], [9.745, 9.402, 0.918], [1.211, 2.421, 9.814], [0.88, 2.193, 8.433], [9.415, 1.599, 6.836], [5.163, 9.471, 1.163], [5.948, 9.407, 5.433], [5.258, 6.851, 7.357], [1.76, 0.186, 5.256], [1.304, 4.505, 7.741], [8.37, 3.587, 4.661], [5.207, 1.732, 3.748], [2.274, 7.188, 1.603], [6.209, 8.687, 2.054], [1.907, 5.8, 3.463], [1.829, 4.735, 9.056], [0.872, 5.472, 6.829], [7.212, 5.917, 8.425], [9.916, 2.931, 6.492], [7.202, 0.349, 7.41], [4.893, 8.913, 9.845], [2.21, 7.056, 2.99], [6.089, 5.535, 4.089], [3.654, 3.774, 5.707], [7.534, 5.55, 4.001], [6.239, 8.216, 4.542], [9.602, 6.834, 9.254], [8.027, 5.034, 9.219], [3.72, 6.939, 7.649], [0.319, 7.406, 8.304], [0.009, 9.99, 8.626], [8.141, 8.722, 5.866], [9.825, 9.126, 3.307], [8.628, 4.269, 1.798], [5.567, 8.419, 3.247], [1.925, 6.08, 0.82], [1.166, 4.803, 1.285], [2.85, 7.909, 4.013], [1.616, 4.592, 2.739], [6.016, 5.578, 7.722], [2.755, 4.171, 4.739], [6.573, 3.142, 7.498], [3.805, 7.954, 9.923], [7.273, 7.344, 8.625], [9.548, 8.685, 8.111], [6.372, 0.368, 8.538], [6.612, 2.94, 1.656], [10.021, 5.199, 5.798], [0.224, 9.839, 2.167], [0.967, 1.224, 0.534], [3.298, 6.963, 9.058], [6.101, 7.913, 8.098], [4.542, 4.037, 6.532], [9.666, 4.944, 1.051], [0.194, 1.071, 7.889], [3.199, 8.151, 1.121]], "Si": [[5.638, 1.405, 1.117], [2.462, 1.789, 3.013], [1.039, 8.725, 4.636], [4.556, 0.251, 4.571], [4.501, 3.853, 1.914], [5.228, 6.746, 5.298]]}}, "run_times": ["melt and quenches on learned NEPs in LAMMPS, and an anneal on PET-MAD-S 1.6, 6 runs (100 atoms): 3,461 to 6,234 s each on 4 vCPUs (AMD EPYC, Intel Xeon).", "r²SCAN+rVV10 relaxation in VASP, 5 runs (100 atoms): 261 to 769 s each on 16 vCPUs (AMD EPYC, Intel Xeon).", "a step, with no result, 4 runs: 50 to 68 s each on 16 vCPUs (AMD EPYC, Intel Xeon).", "r²SCAN+rVV10 elastic constants in VASP, 5 runs (100 atoms): 740 to 1,098 s each on 16 vCPUs (AMD EPYC).", "HSE06 levels in VASP, 4 runs (100 atoms): 67 to 102 s each on 16 vCPUs (AMD EPYC, Intel Xeon).", "r²SCAN optical spectrum in VASP, 4 runs (100 atoms): 204 to 445 s each on 16 vCPUs (AMD EPYC, Intel Xeon)."]}